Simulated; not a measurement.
{"formula": "BaYb2Mo4O16", "space_group": "C2/c", "property": "electric field gradients and quadrupole couplings", "method": {"name": "r²SCAN", "program": "dft", "known_error": "In our tests on 74 crystals, none a known magnet or with a U, 83 quadrupole couplings lay typically 10% from the measured ones, but small ones can be far off, and in four salts with nearly degenerate d orbitals Fe's Mössbauer splittings were mostly 1.6 to 3 times too large."}, "notes": ["The gradients are for atoms at rest. Vzz is the tensor's principal value of largest size. A coupling is the size of eQVzz/h, for the isotope's tabulated quadrupole moment Q (Stone, IAEA, INDC(NDS)-0833, 2021). A site's number counts its element's sites in the structure's order.", "Spin–orbit coupling is left out, which can move the gradients at and beside Yb. In our tests it moved some heavy elements' by next to nothing, and Bi's in Bi₂Se₃ by over half.", "The gradients are those of the magnetic state, whose order, uneven filling of the orbitals or slight distortion can give a site a gradient or an asymmetry that the structure's symmetry forbids. Where it makes a site's atoms differ, the largest is given. An NQR line leaves out the hyperfine field of that order, which would split it.", "The remaining notes are on the crystal's structure and ground state.", "r²SCAN binds trivalent Yb too weakly, by about 0.6 eV for each Yb atom beyond its usual error, and divalent YbCl₂ by 0.4, in our tests against measurement. It also puts Yb's filled 4f levels too high, which narrows the gap of a compound of divalent Yb or closes it.", "Beside the open 4f shell of trivalent Ce, Eu or Yb, the gap in r²SCAN usually opens at the 4f levels, and was 4 to 8 times too narrow in our tests on five oxides.", "r²SCAN can choose the wrong magnetic order, or give one to a crystal that really has none."], "caution": "Some of these results are doubtful; see the notes after them.", "structure": {"cell": {"a": 5.176, "b": 12.404, "c": 19.486, "beta": 92.09}, "sites": [["Ba", "4e", 0, 0.0328, 0.25], ["Yb", "8f", 0.0028, 0.1482, 0.4689], ["Mo", "8f", 0.0016, 0.2567, 0.8548], ["Mo", "8f", 0.0142, 0.4415, 0.0897], ["O", "8f", 0.1237, 0.418, 0.3331], ["O", "8f", 0.1341, 0.1346, 0.8296], ["O", "8f", 0.165, 0.3292, 0.0432], ["O", "8f", 0.1774, 0.2368, 0.5657], ["O", "8f", 0.2058, 0.302, 0.7099], ["O", "8f", 0.2289, 0.4485, 0.6013], ["O", "8f", 0.2353, 0.1505, 0.1305], ["O", "8f", 0.2422, 0.0167, 0.5337]], "relaxed_in": "r²SCAN", "starting_structure": "a calculated one from the Materials Project"}, "values": {"sites": {"Ba": {"Vzz_1e21_V_per_m2": -14.4, "asymmetry": 0.65, "isotope": "137Ba", "quadrupole_coupling_size_MHz": 82.2, "highest_NQR_line_MHz": 43.9}, "Yb": {"Vzz_1e21_V_per_m2": null}, "Mo1": {"Vzz_1e21_V_per_m2": -1.96, "asymmetry": 0.27, "isotope": "95Mo", "quadrupole_coupling_size_MHz": 1.04, "highest_NQR_line_MHz": 0.309}, "Mo2": {"Vzz_1e21_V_per_m2": -8.65, "asymmetry": 0.59, "isotope": "95Mo", "quadrupole_coupling_size_MHz": 4.6, "highest_NQR_line_MHz": 1.3}, "O1": {"Vzz_1e21_V_per_m2": 1.61, "asymmetry": 0.1, "Vzz_axis": "at 20° to its shortest bond (to Mo)", "isotope": "17O", "quadrupole_coupling_size_MHz": 0.996, "highest_NQR_line_MHz": 0.298}, "O2": {"Vzz_1e21_V_per_m2": 2.34, "asymmetry": 0.8, "Vzz_axis": "at 23° to its shortest bond (to Mo)", "isotope": "17O", "quadrupole_coupling_size_MHz": 1.45, "highest_NQR_line_MHz": 0.396}, "O3": {"Vzz_1e21_V_per_m2": 3.93, "asymmetry": 0.32, "Vzz_axis": "towards a neighbouring Mo", "isotope": "17O", "quadrupole_coupling_size_MHz": 2.43, "highest_NQR_line_MHz": 0.716}, "O4": {"Vzz_1e21_V_per_m2": 3.46, "asymmetry": 0.22, "Vzz_axis": "towards a neighbouring Mo", "isotope": "17O", "quadrupole_coupling_size_MHz": 2.14, "highest_NQR_line_MHz": 0.637}, "O5": {"Vzz_1e21_V_per_m2": -1.69, "asymmetry": 0.98, "isotope": "17O", "quadrupole_coupling_size_MHz": 1.04, "highest_NQR_line_MHz": 0.277}, "O6": {"Vzz_1e21_V_per_m2": -3.38, "asymmetry": 0.88, "Vzz_axis": "at 79° to its shortest bond (to Mo)", "isotope": "17O", "quadrupole_coupling_size_MHz": 2.09, "highest_NQR_line_MHz": 0.563}, "O7": {"Vzz_1e21_V_per_m2": -3.1, "asymmetry": 0.95, "Vzz_axis": "at 83° to its shortest bond (to Mo)", "isotope": "17O", "quadrupole_coupling_size_MHz": 1.92, "highest_NQR_line_MHz": 0.512}, "O8": {"Vzz_1e21_V_per_m2": -3.44, "asymmetry": 0.89, "Vzz_axis": "at 88° to its shortest bond (to Mo)", "isotope": "17O", "quadrupole_coupling_size_MHz": 2.13, "highest_NQR_line_MHz": 0.573}}}, "ground_state": {"method": "r²SCAN", "program": "dft", "energy_above_hull_meV_per_atom": 0, "magnetic_order": "ferromagnetic", "kind_of_order_is_decided_in_this_method": false}, "notes_on_the_results": {"notes": ["In 10²¹ V/m², Vzz comes out as −4.7 (asymmetry 0.46) at Yb. That isn't given as a value, since the f shell may be partly filled, and this calculation can't be relied on for which of its orbitals are filled.", "By Löwdin's projections, O3's p orbital along the axis of Vzz holds 1.55 electrons, and the two across it 1.68 each on average; O4's p orbital along the axis of Vzz holds 1.56 electrons, and the two across it 1.68 each on average; O8's p orbital along the axis of Vzz holds 1.68 electrons, and the two across it 1.60 each on average. These counts move charge from anions to cations, so they compare only between sites with like neighbours, and to about 0.03 electron. In our tests an imbalance of under 0.2 electron followed the gradient poorly.", "Where the asymmetry is near 1, Vzz's sign and axis say little.", "The remaining notes are on the crystal's structure and ground state.", "The magnetic order is undecided, since the lowest states are too close to rank with confidence."]}, "run_times": {"this_property": ["r²SCAN single point with electric field gradients (46 atoms, 75 k-points, spin-polarised): 4.9 min on 16 vCPUs (AMD EPYC).", "r²SCAN single point (46 atoms, 75 k-points, spin-polarised): 5.9 min on 16 vCPUs (AMD EPYC).", "Together these used 2.9 vCPU-hours."]}}